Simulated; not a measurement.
{"property": "core-level binding energies and their shifts (XPS)", "surface": "bare Cu(100)", "species": "What this step leaves on the surface.", "step": "Dissociative adsorption, on bare Cu(100): H₂ dissociates at a bond to H", "equation": "H₂ → H* + H*", "notation": "A star marks what is bound to the surface.", "molecules": ["H₂, hydrogen"], "structure_from": "r²SCAN+rVV10 in our DFT code relaxed it, after a search with a learned potential. In that functional the step's energy is -0.64 eV, where a negative one is downhill. That doesn't show that the step occurs, and the product may have lower forms.", "series": ["Core levels after a step on several surfaces: H₂ dissociates at a bond to H, changing the surface", "Core levels after a step on bare Cu(100): HY dissociates at a bond to H, changing the molecule HY"], "slab": "The slab was cut from the bulk crystal, with 4 atomic layers. The lowest 2 are held at the bulk's places. Here its cell has 64 Cu and 2 H in all, on 1.01 nm², which makes 0.99 of the added species per nm².", "definition": "A binding energy is the energy that takes one electron out of that atom's core shell, with the other electrons relaxed and the nuclei held, as in the main line of an X-ray photoelectron spectrum (XPS). It counts from the Fermi level. For a shift from a gas, the clean face's work function is added. A shift is this line less the other, so that a positive one is a higher binding energy. Its initial-state part is the change in the depth of the shell's Kohn–Sham level without a hole, and its final-state part is the rest, which is negative where the hole is better screened. Satellites, multiplets and vibrations are left out.", "method": "Plane-wave PAW DFT in VASP 6.6.1, in r²SCAN, RPBE and PBEsol, all on that one structure, with a cutoff of 450 eV, real-space projectors, Gaussian smearing of 0.15 eV, a shifted 4×4 mesh, and the Coulomb kernel cut off across the vacuum. The PAW files are Cu and H. Each energy is the difference of two self-consistent total energies, with and without the hole (ΔSCF). The hole is spherical and has no spin, and the rest of the core is frozen. The runs have no spin. The electron goes to the Fermi level. Our own classical correction, for a charge and its mirror image with the calculated dipole, takes out the repulsion of the hole's periodic images. Charges are Bader's, from critic2, and count the hole's own. They're only a rough guide to a shift, since a hole makes its atom's basin swell, and the border between two atoms of one element moves easily. So a species' gain of Bader electrons overstates what the hole draws from the slab, most of all where its atom is bonded to the surface. A bond here is a distance within about 0.4 Å of the sum of two covalent radii.", "scale": "The calculation gives only differences, so each functional is made to match one measured line of each element, which no shift depends on: Cu 2p3/2 at 932.7 eV from the Fermi level in copper (as given by the X-Ray Data Booklet).", "known_errors": "Our lab check was on faces of metals, clean and with atoms or small molecules. r²SCAN missed 19 measured shifts of the substrate's own top atoms by 0.07 eV on average, or 20% of their mean size (RPBE by 0.06 eV and PBEsol by 0.06 eV), and by 0.1 at most, and had the right sign in 15 of the 15 of 0.2 eV or more. It missed 34 binding energies by 0.20 eV on average, or 0.05% (RPBE by 0.26 eV and PBEsol by 0.27 eV), and by 0.7 at most. In a change of those from one species or surface to another it missed by 0.29 eV, or 23% of the changes' mean size. That met our own marks. On the molecules by which we chose the PAW files, r²SCAN's shifts differed on average from those of all-electron PySCF, whose whole core relaxes, by 0.09 eV for Cu (16%; 3 molecules; 0.10 eV in the final-state part alone). In tests on Al, Cu or Ru, a line moved by 0.02 eV on average and 0.07 at most with the holes twice as far apart, at the same coverage (6 holes, in PBEsol); by 0.01 eV on average and 0.02 at most with a finer k-mesh (6 holes, in PBEsol); by 0.04 eV on average and 0.14 at most with a cutoff of 600 eV and exact projectors (6 holes, in r²SCAN). At the top of a tall species the holes' distance moved one by 0.11 eV. No thicker slab of a metal was tested. No shift of a surface species from a free molecule was checked against measurements, and such a one also has the error of the face's vacuum level. The lines are for this coverage, and include the field of the species in the other cells. In three PBEsol tests outside metals, a quarter of the coverage moved a line by 0.14 to 0.37 eV, or 14 to 27% of the species' change to the vacuum level. A line also depends on its structure: bonds 0.02 Å shorter moved one molecule's Hf 4f by 0.22 eV.", "substrate": {"about": "Its own lines are of a hole in a supercell of 64 atoms of the bulk crystal, at the slab's calculated lattice. The scales' crystals have lattices of their own, so even a pure metal's line can differ a little from the one that sets its scale.", "binding_energy_eV": {"Cu 2p3/2": {"r²SCAN": 932.8, "RPBE": 932.81, "PBEsol": 932.81}}, "clean_face's_work_function_eV": {"r²SCAN": 4.59, "RPBE": 4.37, "PBEsol": 4.68}, "work_function_with_the_species_in_r²SCAN_eV": 4.61}, "lines": [{"line": "Cu 2p3/2", "atom": "Cu1", "which_is": "surface Cu bonded to 2 H and 8 Cu", "atoms_like_it_with_itself": 1, "bond_lengths_ang": {"H": [1.83, 1.83], "Cu": "2.50 to 2.56"}, "height_over_the_clean_face's_outermost_heavy_atom_ang": 0.1, "binding_energy_eV": {"r²SCAN": 932.79, "RPBE": 932.8, "PBEsol": 932.81}, "shifts": [{"from": "the substrate's own line", "eV": {"r²SCAN": -0.01, "RPBE": -0.01, "PBEsol": 0.0}, "initial-state_part_in_r²SCAN_eV": -0.21, "final-state_part_in_r²SCAN_eV": 0.2}], "in_r²SCAN": {"bader_charge_without_and_with_the_hole_e": [0.14, 0.63], "correction_for_the_hole's_images_already_included_eV": 0.0}}, {"line": "Cu 2p3/2", "atom": "Cu2", "which_is": "surface Cu bonded to H and 8 Cu", "atoms_like_it_with_itself": 6, "bond_lengths_ang": {"H": [1.87], "Cu": "2.49 to 2.53"}, "height_over_the_clean_face's_outermost_heavy_atom_ang": 0.0, "binding_energy_eV": {"r²SCAN": 932.59, "RPBE": 932.6, "PBEsol": 932.6}, "shifts": [{"from": "the substrate's own line", "eV": {"r²SCAN": -0.21, "RPBE": -0.21, "PBEsol": -0.21}, "initial-state_part_in_r²SCAN_eV": -0.43, "final-state_part_in_r²SCAN_eV": 0.22}], "in_r²SCAN": {"bader_charge_without_and_with_the_hole_e": [0.05, 0.52], "range_of_the_like_atoms'_initial-state_shifts_from_this_one_eV": [-0.05, 0.01], "correction_for_the_hole's_images_already_included_eV": 0.0}}], "agreement_of_the_functionals": {"shifts_whose_sign_they_agree_on": 1, "shifts_whose_sign_they_disagree_on": 0, "other_shifts_within_0.1_eV_of_zero_in_one_or_more": 1, "their_mean_span": "0.01 eV, or 7% of the shifts' mean size"}, "clean_face's_top_atoms'_binding_energies_in_r²SCAN_eV": ["Cu bonded to 8 Cu, 0.0 Å deep: 932.43", "Cu bonded to 12 Cu, 1.7 Å deep: 932.76"], "structure": {"about": "In Å, with z along the outward normal. The atoms with lines are numbered, and the rest of the species and the slab's nearest atoms follow.", "cell_ang": [[10.07, 0.0, 0.0], [0.0, 10.07, 0.0], [0.0, 0.0, 16.0]], "atoms": ["Cu1 0.00 0.00 0.00", "Cu2 -2.50 -0.01 -0.05", "H 1.23 1.22 0.58", "H -1.22 -1.23 0.59", "Cu -2.51 -2.50 -0.05", "Cu -3.76 1.25 -1.80", "Cu 0.01 2.50 -0.05", "Cu -0.01 -2.50 -0.05", "Cu 2.50 0.01 -0.05", "Cu -1.26 1.26 -1.82", "Cu -1.25 -1.25 -1.86", "Cu -3.78 -1.26 -1.82", "Cu -2.51 2.51 -0.08", "Cu -5.03 0.00 -0.08", "Cu 1.26 -1.26 -1.82", "Cu 1.25 1.25 -1.85", "Cu 2.50 2.51 -0.05", "Cu 2.51 -2.51 -0.08", "Cu -5.04 -2.51 -0.08", "Cu -2.52 0.00 -3.61", "Cu -5.03 2.51 -0.08"]}, "run_times": ["the ground state of a slab in VASP, in PBEsol and then RPBE and then r²SCAN (66 atoms): 1,518 s on 16 vCPUs (AMD EPYC).", "a core hole of a slab in VASP, in PBEsol and then RPBE and then r²SCAN, 2 runs (66 atoms): 795 to 801 s each on 16 vCPUs (AMD EPYC)."]}